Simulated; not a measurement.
{"series": "Al0.67Sc0.33N with 8 Ga on cation sites, in a cell of 48 formula units, as a film", "what_changes": "the strain", "about": "These values are gathered from the members' own records, and the series may have further members that aren't given here. A pair of members is compared in the methods that have both. The methods disagree on it if two put it in opposite orders, each by more than any stated margin, and it's otherwise too close to tell if one is within that margin. Signs are counted likewise. A percentage is null where the mean size is within the margin. Agreement between methods doesn't show that they're right.", "quantities": [{"quantity": "the wurtzite phase's gap, in eV", "methods_and_checks": ["DFT, from structures that the learned potential PET-MAD proposed. Each semilocal functional has its own relaxations, and any other method is a single point on those of r²SCAN+rVV10. A film is a bulk cell, strained from its own composition's stress-free wurtzite phase. The gap counts a defect's level. The nearest checks against measurements follow. The HSE06 gap, against AlScN, AlBN, AlYN and ZnMgO films: 12% off on 13 values (mark 10%); the changes are 39% off; 7 of 8 go the right way. This missed our marks."], "members": [{"member": "-3%", "r²SCAN+rVV10": 3.9, "r²SCAN": 3.92, "PBEsol": 3.47, "LDA": 3.46, "HSE06": 4.79}, {"member": "-2%", "r²SCAN+rVV10": 3.93, "r²SCAN": 3.95, "PBEsol": 3.47, "LDA": 3.47, "HSE06": 4.83}, {"member": "-1%", "r²SCAN+rVV10": 3.89, "r²SCAN": 3.92, "PBEsol": 3.43, "LDA": 3.4, "HSE06": 4.78}, {"member": "0%", "r²SCAN+rVV10": 3.7, "r²SCAN": 3.74, "PBEsol": 3.23, "LDA": 3.19, "HSE06": 4.58}, {"member": "1%", "r²SCAN+rVV10": 3.47, "r²SCAN": 3.52, "PBEsol": 2.99, "LDA": 2.93, "HSE06": 4.33}, {"member": "2%", "r²SCAN+rVV10": 3.22, "r²SCAN": 3.28, "PBEsol": 2.73, "LDA": 2.65, "HSE06": 4.08}, {"member": "3%", "r²SCAN+rVV10": 2.96, "r²SCAN": 3.03, "PBEsol": 2.46, "LDA": 2.37, "HSE06": 3.82}], "agreement": {"margin": 0.03, "all methods": {"on_each_member's_sign": {"agree": 7, "disagree": 0}, "on_each_pair's_order": {"agree": 18, "disagree": 0, "too_close_to_tell": 3}}, "r²SCAN against r²SCAN+rVV10": {"on_each_member's_sign": {"agree": 7, "disagree": 0}, "on_each_pair's_order": {"agree": 18, "disagree": 0, "too_close_to_tell": 3}, "mean_difference": 0.0414, "mean_absolute_difference_as_percent_of_the_mean_size": 1.2, "mean_absolute_difference_in_changes_between_members_as_percent_of_their_mean_size": 5.3}, "PBEsol against r²SCAN+rVV10": {"on_each_member's_sign": {"agree": 7, "disagree": 0}, "on_each_pair's_order": {"agree": 19, "disagree": 0, "too_close_to_tell": 2}, "mean_difference": -0.47, "mean_absolute_difference_as_percent_of_the_mean_size": 13.1, "mean_absolute_difference_in_changes_between_members_as_percent_of_their_mean_size": 6.2}, "LDA against r²SCAN+rVV10": {"on_each_member's_sign": {"agree": 7, "disagree": 0}, "on_each_pair's_order": {"agree": 19, "disagree": 0, "too_close_to_tell": 2}, "mean_difference": -0.514, "mean_absolute_difference_as_percent_of_the_mean_size": 14.4, "mean_absolute_difference_in_changes_between_members_as_percent_of_their_mean_size": 15.4}, "HSE06 against r²SCAN+rVV10": {"on_each_member's_sign": {"agree": 7, "disagree": 0}, "on_each_pair's_order": {"agree": 19, "disagree": 0, "too_close_to_tell": 2}, "mean_difference": 0.877, "mean_absolute_difference_as_percent_of_the_mean_size": 24.5, "mean_absolute_difference_in_changes_between_members_as_percent_of_their_mean_size": 4.5}}}, {"quantity": "the barrier to uniform reversal by the layered hexagonal structure, in meV per formula unit", "methods_and_checks": ["DFT, from structures that the learned potential PET-MAD proposed. Each semilocal functional has its own relaxations, and any other method is a single point on those of r²SCAN+rVV10. A film is a bulk cell, strained from its own composition's stress-free wurtzite phase. A barrier is its top over the starting state, so it leaves out the larger climb from any lower structure on the way. Barriers have no measured values. The nearest checks against measurements follow, for r²SCAN+rVV10. The steepest slope of a uniform reversal's energy against its polarisation, in stress-free cells, against alloy films' coercive fields: 4.0 times as large on 9 values (mark 50%). This missed our marks. In clamped AlScN it's 6 times. Films switch by nuclei and moving walls. That slope's relative changes, against those of coercive fields: the changes are 39% off; 12 of 14 go the right way. This met our marks."], "members": [{"member": "-3%", "r²SCAN+rVV10": 494.8, "r²SCAN": 497.4, "PBEsol": 455.6, "LDA": 461.3, "HSE06": 491.8}, {"member": "-2%", "r²SCAN+rVV10": 410.9, "r²SCAN": 418.0, "PBEsol": 371.9, "LDA": 373.5, "HSE06": 410.1}, {"member": "-1%", "r²SCAN+rVV10": 334.6, "r²SCAN": 343.7, "PBEsol": 296.9, "LDA": 295.3, "HSE06": 335.2}, {"member": "0%", "r²SCAN+rVV10": 266.5, "r²SCAN": 276.8, "PBEsol": 230.5, "LDA": 226.5, "HSE06": 268.1}, {"member": "1%", "r²SCAN+rVV10": 206.1, "r²SCAN": 217.1, "PBEsol": 172.2, "LDA": 166.6, "HSE06": 208.4}, {"member": "2%", "r²SCAN+rVV10": 152.8, "r²SCAN": 163.9, "PBEsol": 121.4, "LDA": 114.8, "HSE06": 155.4}, {"member": "3%", "r²SCAN+rVV10": 105.8, "r²SCAN": 116.7, "PBEsol": 77.5, "LDA": 70.4, "HSE06": 108.6}], "agreement": {"margin": 2.0, "all methods": {"on_each_member's_sign": {"agree": 7, "disagree": 0}, "on_each_pair's_order": {"agree": 21, "disagree": 0}}, "r²SCAN against r²SCAN+rVV10": {"on_each_member's_sign": {"agree": 7, "disagree": 0}, "on_each_pair's_order": {"agree": 21, "disagree": 0}, "mean_difference": 8.87, "mean_absolute_difference_as_percent_of_the_mean_size": 3.1, "mean_absolute_difference_in_changes_between_members_as_percent_of_their_mean_size": 1.9}, "PBEsol against r²SCAN+rVV10": {"on_each_member's_sign": {"agree": 7, "disagree": 0}, "on_each_pair's_order": {"agree": 21, "disagree": 0}, "mean_difference": -35.1, "mean_absolute_difference_as_percent_of_the_mean_size": 12.5, "mean_absolute_difference_in_changes_between_members_as_percent_of_their_mean_size": 2.9}, "LDA against r²SCAN+rVV10": {"on_each_member's_sign": {"agree": 7, "disagree": 0}, "on_each_pair's_order": {"agree": 21, "disagree": 0}, "mean_difference": -37.6, "mean_absolute_difference_as_percent_of_the_mean_size": 13.3, "mean_absolute_difference_in_changes_between_members_as_percent_of_their_mean_size": 1.6}, "HSE06 against r²SCAN+rVV10": {"on_each_member's_sign": {"agree": 7, "disagree": 0}, "on_each_pair's_order": {"agree": 21, "disagree": 0}, "mean_difference": 0.871, "mean_absolute_difference_as_percent_of_the_mean_size": 0.7, "mean_absolute_difference_in_changes_between_members_as_percent_of_their_mean_size": 1.4}}}, {"quantity": "the barrier on the lowest free path found, in meV per formula unit", "methods_and_checks": ["DFT, from structures that the learned potential PET-MAD proposed. Each semilocal functional has its own relaxations, and any other method is a single point on those of r²SCAN+rVV10. A film is a bulk cell, strained from its own composition's stress-free wurtzite phase. A barrier is its top over the starting state, so it leaves out the larger climb from any lower structure on the way. On a free path the rows of atoms needn't reverse in step, so its barrier depends on the cell's size. The main method is r²SCAN+rVV10. The other methods have only the saddle that is highest in the main one. Barriers have no measured values. The nearest checks against measurements follow, for r²SCAN+rVV10. The steepest slope of a uniform reversal's energy against its polarisation, in stress-free cells, against alloy films' coercive fields: 4.0 times as large on 9 values (mark 50%). This missed our marks. In clamped AlScN it's 6 times. Films switch by nuclei and moving walls. That slope's relative changes, against those of coercive fields: the changes are 39% off; 12 of 14 go the right way. This met our marks."], "members": [{"member": "-3%", "r²SCAN+rVV10": 80.2, "r²SCAN": 75.0, "PBEsol": 76.7, "LDA": 81.5, "HSE06": 73.0}, {"member": "-2%", "note": "Its own record lists a doubt. ", "r²SCAN+rVV10": 77.5, "r²SCAN": 72.7, "PBEsol": 74.1, "LDA": 78.7, "HSE06": 70.8}, {"member": "-1%", "r²SCAN+rVV10": 74.5, "r²SCAN": 69.8, "PBEsol": 71.3, "LDA": 75.1, "HSE06": 67.4}, {"member": "0%", "r²SCAN+rVV10": 72.5, "r²SCAN": 70.1, "PBEsol": 68.5, "LDA": 70.7, "HSE06": 69.1}, {"member": "1%", "r²SCAN+rVV10": 69.0, "r²SCAN": 66.8, "PBEsol": 65.0, "LDA": 67.2, "HSE06": 65.3}, {"member": "2%", "r²SCAN+rVV10": 62.4, "r²SCAN": 61.3, "PBEsol": 57.8, "LDA": 58.5, "HSE06": 59.9}, {"member": "3%", "r²SCAN+rVV10": 50.8, "r²SCAN": 51.0, "PBEsol": 45.0, "LDA": 44.2, "HSE06": 49.7}], "agreement": {"margin": 2.0, "all methods": {"on_each_member's_sign": {"agree": 7, "disagree": 0}, "on_each_pair's_order": {"agree": 19, "disagree": 0, "too_close_to_tell": 2}}, "r²SCAN against r²SCAN+rVV10": {"on_each_member's_sign": {"agree": 7, "disagree": 0}, "on_each_pair's_order": {"agree": 20, "disagree": 0, "too_close_to_tell": 1}, "mean_difference": -2.89, "mean_absolute_difference_as_percent_of_the_mean_size": 4.2, "mean_absolute_difference_in_changes_between_members_as_percent_of_their_mean_size": 21.1}, "PBEsol against r²SCAN+rVV10": {"on_each_member's_sign": {"agree": 7, "disagree": 0}, "on_each_pair's_order": {"agree": 20, "disagree": 0, "too_close_to_tell": 1}, "mean_difference": -4.07, "mean_absolute_difference_as_percent_of_the_mean_size": 5.9, "mean_absolute_difference_in_changes_between_members_as_percent_of_their_mean_size": 8.6}, "LDA against r²SCAN+rVV10": {"on_each_member's_sign": {"agree": 7, "disagree": 0}, "on_each_pair's_order": {"agree": 20, "disagree": 0, "too_close_to_tell": 1}, "mean_difference": -1.57, "mean_absolute_difference_as_percent_of_the_mean_size": 3.5, "mean_absolute_difference_in_changes_between_members_as_percent_of_their_mean_size": 29.3}, "HSE06 against r²SCAN+rVV10": {"on_each_member's_sign": {"agree": 7, "disagree": 0}, "on_each_pair's_order": {"agree": 19, "disagree": 0, "too_close_to_tell": 2}, "mean_difference": -4.53, "mean_absolute_difference_as_percent_of_the_mean_size": 6.5, "mean_absolute_difference_in_changes_between_members_as_percent_of_their_mean_size": 24.9}}}, {"quantity": "the polarisation that reverses by the layered hexagonal structure, in μC/cm²", "methods_and_checks": ["DFT, from structures that the learned potential PET-MAD proposed. Each semilocal functional has its own relaxations, and any other method is a single point on those of r²SCAN+rVV10. A film is a bulk cell, strained from its own composition's stress-free wurtzite phase. The nearest checks against measurements follow, for r²SCAN+rVV10. The polarisation, against the remanent one of AlScN, AlBN, AlYN, AlGdN, GaScN and ZnMgO films: 7% off on 15 values (mark 10%); the changes are 37% off; 6 of 6 go the right way. This met our marks."], "members": [{"member": "-3%", "r²SCAN+rVV10": 130.3, "r²SCAN": 130.2, "PBEsol": 129.9, "LDA": 131.7}, {"member": "-2%", "r²SCAN+rVV10": 124.7, "r²SCAN": 124.8, "PBEsol": 124.3, "LDA": 125.7}, {"member": "-1%", "r²SCAN+rVV10": 118.9, "r²SCAN": 119.2, "PBEsol": 118.3, "LDA": 119.4}, {"member": "0%", "r²SCAN+rVV10": 112.7, "r²SCAN": 113.3, "PBEsol": 111.8, "LDA": 112.5}, {"member": "1%", "r²SCAN+rVV10": 106.0, "r²SCAN": 106.9, "PBEsol": 104.7, "LDA": 104.8}, {"member": "2%", "r²SCAN+rVV10": 98.8, "r²SCAN": 100.1, "PBEsol": 96.7, "LDA": 96.2}, {"member": "3%", "r²SCAN+rVV10": 90.9, "r²SCAN": 92.7, "PBEsol": 87.7, "LDA": 86.6}], "agreement": {"margin": 0.3, "all methods": {"on_each_member's_sign": {"agree": 7, "disagree": 0}, "on_each_pair's_order": {"agree": 21, "disagree": 0}}, "r²SCAN against r²SCAN+rVV10": {"on_each_member's_sign": {"agree": 7, "disagree": 0}, "on_each_pair's_order": {"agree": 21, "disagree": 0}, "mean_difference": 0.7, "mean_absolute_difference_as_percent_of_the_mean_size": 0.7, "mean_absolute_difference_in_changes_between_members_as_percent_of_their_mean_size": 4.8}, "PBEsol against r²SCAN+rVV10": {"on_each_member's_sign": {"agree": 7, "disagree": 0}, "on_each_pair's_order": {"agree": 21, "disagree": 0}, "mean_difference": -1.27, "mean_absolute_difference_as_percent_of_the_mean_size": 1.1, "mean_absolute_difference_in_changes_between_members_as_percent_of_their_mean_size": 6.8}, "LDA against r²SCAN+rVV10": {"on_each_member's_sign": {"agree": 7, "disagree": 0}, "on_each_pair's_order": {"agree": 21, "disagree": 0}, "mean_difference": -0.771, "mean_absolute_difference_as_percent_of_the_mean_size": 1.4, "mean_absolute_difference_in_changes_between_members_as_percent_of_their_mean_size": 14.2}}}]}